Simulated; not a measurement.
{"formula": "Sr2CeF8", "space_group": "I-42m", "property": "band gap", "method": {"name": "HSE06, without phonons or spin–orbit coupling, but for the values that name the coupling", "program": "dft", "known_error": "In our three tests on gaps that end in an empty f level, HSE06 without spin–orbit coupling lay 0 to 1.1 eV above the measured optical gap."}, "notes": ["HSE06's band edges were sought on its k-mesh, at points where the ground state's bands lie at or near their edges, and where its own levels pointed to a narrower gap. So a place that symmetry doesn't fix is usually taken from those bands, and is only rough.", "The change that spin–orbit coupling makes to the gap is from HSE06 made self-consistent with it.", "Coordinates of k are in the reciprocal axes of the conventional cell."], "values": {"band_gap_eV": 4.97, "gap_type": "direct", "valence_top_at": "near k = (0.25, 0.25, 0)", "conduction_bottom_at": "near k = (0.25, 0.25, 0)", "least_direct_gap_eV": 4.97, "band_gap_with_spin_orbit_eV": 4.84, "least_direct_gap_with_spin_orbit_eV": 4.84}, "structure": {"cell": {"a": 5.554, "c": 12.02}, "sites": [["Sr", "4e", 0, 0, 0.3289], ["Ce", "2a", 0, 0, 0], ["F", "8i", 0.1782, 0.1782, 0.1639], ["F", "8i", 0.2359, 0.2359, 0.4491]], "relaxed_in": "r²SCAN", "starting_structure": "a calculated one, made by putting other elements into a structure from the Materials Project or the Crystallography Open Database and relaxing it with the learned potential PET-OMat"}, "ground_state": {"method": "r²SCAN", "program": "dft", "energy_above_hull_meV_per_atom": 64, "band_gap_eV": 3.13, "magnetic_order": "none"}, "notes_on_the_results": {"notes": ["The conduction bands are as low at Γ, to within 0.01 eV."]}, "run_times": {"this_property": ["HSE06 single point with band energies (11 atoms, 32 k-points, bands at 3 k-points): 39 s on 16 vCPUs (Intel Xeon).", "r²SCAN+SOC single point with band energies (11 atoms, 32 k-points, with a search for the band edges over many further k-points): 15 s on 16 vCPUs (Intel Xeon).", "HSE06+SOC single point with band energies (11 atoms, 32 k-points, bands at 1 k-point): 2.0 min on 16 vCPUs (Intel Xeon).", "Together these used 46 vCPU-minutes."]}}